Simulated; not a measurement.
{"formula": "Sr3Cu2Au4", "space_group": "C2/m", "property": "Bader charges", "method": {"name": "r²SCAN, with Bader's analysis of the density", "program": "our DFT code", "known_error": "In our tests on over 100 crystals, our DFT code's and VASP's mean charges of an element differed by 0.01 e in the median, and by about 0.3 e at most, in perchlorates, where our DFT code's match a calculation with all the electrons."}, "notes": ["Sites are numbered by element in the order of the structure's list, and are given only where an element's atoms differ by 0.05 e or more.", "A Bader charge is not an oxidation state: in a salt it's usually smaller, and in an alloy it also counts how the atoms share the space.", "Our own script averages the atoms' charges, and gives any maximum of the density on a bond between two like atoms of a non-metal or metalloid to those atoms.", "Electrons between the atoms, as in an electride, count as an atom's unless the density has a maximum there.", "The values leave out spin–orbit coupling."], "values": {"mean_charges_e": {"Sr": 1.44, "Cu": -0.23, "Au": -0.96}, "charges_of_unlike_sites_e": {"Au1": -1.01, "Au2": -0.91}, "mean_basin_volumes_Å3": {"Sr": 19.1, "Cu": 19.9, "Au": 30.5}}, "structure": {"cell": {"a": 11.378, "b": 4.522, "c": 8.917, "beta": 107.18}, "sites": [["Sr", "2a", 0, 0, 0], ["Sr", "4i", 0.3349, 0, 0.3327], ["Cu", "4i", 0.3897, 0, 0.7171], ["Au", "4i", 0.0612, 0, 0.3832], ["Au", "4i", 0.2851, 0, 0.9319]], "relaxed_in": "r²SCAN", "starting_structure": "a calculated one from the Alexandria database"}, "ground_state": {"method": "r²SCAN", "program": "our DFT code", "energy_above_hull_meV_per_atom": 36, "magnetic_order": "none"}, "run_times": {"this_property": ["Our DFT code, r²SCAN single point with Bader charges (9 atoms, 480 k-points): 19 s on 16 vCPUs (AMD EPYC)."]}}